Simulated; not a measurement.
{"formula": "Sr4Te3Se", "space_group": "P2/c", "property": "electric field gradients and quadrupole couplings", "method": {"name": "r²SCAN+rVV10", "program": "dft", "known_error": "In our tests on 74 crystals, 83 quadrupole couplings of various elements lay typically 10% from the measured ones, and within 25% four times in five, though small ones can be far off."}, "notes": ["The gradients are for atoms at rest. Vzz is the tensor's principal value of largest size. A coupling is the size of eQVzz/h, for the isotope's tabulated quadrupole moment Q (Stone, IAEA, INDC(NDS)-0833, 2021). A site's number counts its element's sites in the structure's order.", "Spin–orbit coupling is left out, which can move the gradients at and beside Te. In our tests it moved some heavy elements' by next to nothing, and Bi's in Bi₂Se₃ by over half.", "The remaining notes are on the crystal's structure and ground state.", "The gap in r²SCAN+rVV10 is typically 20 to 30% too narrow, by our tests.", "With spin–orbit coupling a gap in r²SCAN+rVV10 is usually too narrow, so it needn't be nearer the real one than the gap without."], "caution": "Some of these results are doubtful; see the notes after them.", "values": {"sites": {"Sr1": {"Vzz_1e21_V_per_m2": 1.13, "asymmetry": 0.41, "Vzz_axis": "along its bonds to Se and Te", "isotope": "87Sr", "quadrupole_coupling_size_MHz": 8.32, "highest_NQR_line_MHz": 1.37}, "Sr2": {"Vzz_1e21_V_per_m2": -1.04, "asymmetry": 0.43, "Vzz_axis": "towards a neighbouring Te", "isotope": "87Sr", "quadrupole_coupling_size_MHz": 7.67, "highest_NQR_line_MHz": 1.26}, "Te1": {"Vzz_1e21_V_per_m2": -2.64, "asymmetry": 0.25}, "Te2": {"Vzz_1e21_V_per_m2": 2.88, "asymmetry": 0.86}, "Te3": {"Vzz_1e21_V_per_m2": -2.42, "asymmetry": 0.34}, "Se": {"Vzz_1e21_V_per_m2": -0.87, "asymmetry": 0.65}}}, "structure": {"cell": {"a": 8.043, "b": 9.288, "c": 8.033, "beta": 109.49}, "sites": [["Sr", "4g", 0.2538, 0.132, 0.0073], ["Sr", "4g", 0.2621, 0.3814, 0.4977], ["Te", "2e", 0, 0.1258, 0.25], ["Te", "2e", 0, 0.624, 0.25], ["Te", "2f", 0.5, 0.8739, 0.25], ["Se", "2f", 0.5, 0.3772, 0.25]], "relaxed_in": "r²SCAN+rVV10", "starting_structure": "a calculated one from the Alexandria database"}, "ground_state": {"method": "r²SCAN+rVV10", "program": "dft", "energy_above_hull_meV_per_atom": 16, "magnetic_order": "none"}, "notes_on_the_results": {"notes": ["Where the asymmetry is near 1, Vzz's sign and axis say little."]}, "run_times": {"this_property": ["r²SCAN+rVV10 single point with electric field gradients (16 atoms, 72 k-points): 17 s on 16 vCPUs (AMD EPYC)."]}}